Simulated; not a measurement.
{"material": "A free film of polar orthorhombic (Pca2₁) Hf0.5Zr0.5O2 with (110) faces, 8 layers of cations thick, with its lattice free, bare", "series": ["A free film of polar orthorhombic (Pca2₁) Hf0.5Zr0.5O2 with (110) faces, 8 layers of cations thick, bare. What changes is the strain.", "A free film of a compound in the phase polar orthorhombic (Pca2₁) with (110) faces, 8 layers of cations thick, with its lattice free, bare. What changes is the compound.", "A free film of Hf0.5Zr0.5O2 with faces that come from the fluorite cube's {110}, 8 layers of cations thick, with its lattice free, bare. What changes is the phase and its face."], "method": "Plane-wave PAW DFT in VASP 6.6.1, with static nuclei and a 600 eV cutoff, on a neutral periodic film of Zr8Hf8O32 with 14 Å of vacuum and a dipole correction. It was cut from the crystal's r²SCAN+rVV10 structure (indexed on a cell of 5.249, 5.038 and 5.061 Å at 90.0°, 90.0° and 90.0°), with a face of 5.061 × 7.274 Å at 90.0°. Hf and Zr fill alternate planes, which cross the film. Energies are on a 2×1 k-mesh that is shifted off Γ. Levels are on a 2×2 one with Γ, which can miss a band's edge, and so are HSE06's energies, as differences from r²SCAN+rVV10's. One-shot HSE06 is HSE06's energy and levels on r²SCAN+rVV10's orbitals, without self-consistency. There is no vibrational energy, substrate or electrode. It began as the film that was found at that lattice with the help of the learned potential PET-MAD, whose search is in its own record, and r²SCAN+rVV10 then relaxed its atoms and its face's cell, with steps from PET-MAD. Areas are those before that, and its bonds are compared with the crystal's with that strain undone. Every atom was free, with no symmetry. The other functionals' values are single points on that structure and on its crystal's. Quantum ESPRESSO's are from its version 7.5, on PseudoDojo's norm-conserving files at 90 Ry. By our own marks, a film keeps its phase if at most a twentieth of its middle layers' bonds break, as few are new, and as vectors they lie within 0.35 Å of the crystal's on average. A bond that moves by over 1.2 Å counts as broken.", "known_errors": ["r²SCAN+rVV10's bare surface energies, as means over Wulff shapes, against 17 measured on oxides, nearly all by calorimetry on powders: 28% off on average (our mark is 25%), and 7 are too large in size; the changes between them are 79% off (mark 50%), and 37 of 49 go the right way. This missed our marks. The measurements disagree too: monoclinic ZrO2 has 3.45 J/m² by its heat of solution (Radha et al., 2009), and 1.93 by that of adsorbing water (Drazin and Castro, 2015).", "r²SCAN+rVV10's shifts of the outer atoms, against 18 from diffraction on TiO2, Al2O3, MgO and ZnO: 64% off on average (our mark is 40%), and 12 are too large in size; 16 of 18 have the right sign. This missed our marks.", "The crystals' ionisation energies in HSE06, one-shot or self-consistent, against 9 from photoemission on oxides and GaN: 7% off on average (our mark is 10%), and 3 are too large in size; the changes between them are 71% off (mark 50%), and 24 of 27 go the right way. This missed our marks.", "A search with twice the effort, from another seed, found a lower form, by over 0.02 J/m², in 0 of 40 bare films that keep their phase. The largest gain was 0.00 J/m², or 0% of their mean surface energy.", "The records give the forms so found, but a film with no such start may have missed as much.", "In PBEsol, Quantum ESPRESSO's energies for each area differ from VASP's by 1.1% on average, in 82 of our bare films.", "On average over the 306 of our bare Hf0.5Zr0.5O2 films that had both, one-shot HSE06 differs from self-consistent HSE06 by 0.2% in the energy for each area, +0.05 eV (+0.6%) in the ionisation energy and +0.13 eV (+2.4%) in the gap."], "thickness_at_the_crystal's_density_nm": 1.45, "r²SCAN+rVV10_phase": "Of the 78 bonds that its middle has as cut, it has broken 0, and it has made 0 new. As vectors they lie 0.08 Å from the crystal's. The coordination there is 6.8. So it keeps its phase.", "energies": {"about": "The film's energy over that of its crystal, for the area of its two faces, so it's their mean.", "surface_energy_J_per_m2": {"r²SCAN+rVV10": 1.945, "r²SCAN": 1.699, "PBEsol": 1.576, "LDA": 1.782, "one-shot HSE06": 1.573, "HSE06": 1.57, "PBEsol in Quantum ESPRESSO": 1.585, "spread_as_percent_of_the_main_value": 19}, "the_compound's_usual_phase": "monoclinic (P2₁/c)", "the_film's_energy_over_that_phase's_crystal_meV_per_cation": {"r²SCAN+rVV10": 597.9, "r²SCAN": 543.4, "PBEsol": 508.4, "LDA": 555.8, "one-shot HSE06": 518.5, "HSE06": 518.1}, "its_own_crystal's_part_of_that_meV_per_cation": {"r²SCAN+rVV10": 39.3, "r²SCAN": 55.3, "PBEsol": 55.8, "LDA": 43.9, "one-shot HSE06": 66.7, "HSE06": 67.1}}, "r²SCAN+rVV10_stress": {"principal_strains_percent": [1.21, -0.62], "energy_gained_by_freeing_the_lattice_meV_per_cation": 5.1}, "r²SCAN+rVV10_polarisation": {"cations'_mean_shift_against_the_anions_along_x_y_and_the_normal_A": {"in_the_crystal": [-0.289, 0.0, 0.0], "in_the_film's_middle": [-0.278, 0.0, 0.0]}, "about_that_shift": "The film's is the crystal's, plus the mean change in each middle cation's offset from the centre of the 8 anions that are its nearest in the unstrained crystal.", "that_shift_in_the_middle_along_the_crystal's_as_percent_of_it": 96}, "levels_eV": {"the_top's_vacuum_over_the_bottom's": {"r²SCAN+rVV10": 0.0, "r²SCAN": 0.0, "PBEsol": 0.0, "LDA": 0.0, "HSE06": -0.01}, "about_the_edges": "Against the vacuum beside each face. The film's own edges are its last filled and first empty levels, wherever in the film they lie. The crystal's edges are those of the bulk, placed by the mean potential at the middle layers' cations, so they leave out surface states and confinement.", "the_film's_own_edges": {"r²SCAN+rVV10": {"top": {"ionisation_energy": 5.94, "electron_affinity": 1.86}, "bottom": {"ionisation_energy": 5.95, "electron_affinity": 1.87}, "gap": 4.08}, "one-shot HSE06": {"top": {"ionisation_energy": 6.69, "electron_affinity": 1.41}, "bottom": {"ionisation_energy": 6.69, "electron_affinity": 1.42}, "gap": 5.28}, "HSE06": {"top": {"ionisation_energy": 6.61, "electron_affinity": 1.46}, "bottom": {"ionisation_energy": 6.62, "electron_affinity": 1.47}, "gap": 5.15}}, "the_crystal's_edges": {"r²SCAN+rVV10": {"top": {"ionisation_energy": 6.23, "electron_affinity": 1.64}, "bottom": {"ionisation_energy": 6.23, "electron_affinity": 1.65}, "gap": 4.58}, "one-shot HSE06": {"top": {"ionisation_energy": 6.98, "electron_affinity": 1.15}, "bottom": {"ionisation_energy": 6.98, "electron_affinity": 1.16}, "gap": 5.83}, "HSE06": {"top": {"ionisation_energy": 6.91, "electron_affinity": 1.18}, "bottom": {"ionisation_energy": 6.91, "electron_affinity": 1.19}, "gap": 5.73}}}, "r²SCAN+rVV10_structure": {"about": "Coordinations are Hoppe's effective ones, with their weighted bond lengths. An anion's charge is Bader's, with its hydrogens'. A face's anions are those down to 1.2 Å under its outer layer of cations.", "space_group_within_0.05_A": "P2_1", "its_cut_leaves_two_like_faces": true, "the_crystal": {"coordination": 6.8, "bond_A": 2.139, "bader_charge_e": 2.67, "anions": ["4 O on 3 cations at 2.11 Å, -1.33 e", "4 O on 4 cations at 2.18 Å, -1.34 e"]}, "layers_of_cations_from_the_top": {"coordination": [5.3, 6.6, 6.8, 6.8, 6.8, 6.8, 6.6, 5.3], "bond_A": [2.07, 2.134, 2.137, 2.141, 2.141, 2.137, 2.134, 2.07], "bader_charge_e": [2.59, 2.66, 2.67, 2.67, 2.67, 2.67, 2.66, 2.59]}, "spacings_between_them_A": [1.284, 2.229, 1.477, 2.13, 1.477, 2.229, 1.284], "their_changes_from_the_crystal's_percent": [-18.5, 8.3, -6.3, 3.4, -6.3, 8.2, -18.5], "each_face's_anions_and_any_foreign_ones_inside": {"top": ["1 O on 2 cations at 2.00 Å, -1.26 e", "4 O on 3 cations at 2.11 Å, -1.31 e"], "bottom": ["1 O on 2 cations at 2.01 Å, -1.26 e", "4 O on 3 cations at 2.11 Å, -1.31 e"]}, "cell_A": [[5.122, 0.0, 0.0], [0.0, 7.229, 0.0], [0.0, 0.0, 27.0]], "fractional_positions": {"O": "0.5110 0.5225 0.7411; 0.0626 0.1218 0.7401; 0.9912 0.5089 0.7350; 0.5761 0.0089 0.7220; 0.0993 0.7954 0.6921; 0.4946 0.2971 0.6635; 0.5979 0.6898 0.6599; 0.9911 0.2903 0.6597; 0.4986 0.9994 0.6083; 0.1067 0.6072 0.6079; 0.9969 0.9862 0.6043; 0.6109 0.4899 0.5755; 0.1103 0.2780 0.5591; 0.4987 0.7827 0.5294; 0.9986 0.7664 0.5264; 0.6045 0.1598 0.5263; 0.1046 0.0860 0.4737; 0.4987 0.4795 0.4735; 0.9987 0.4632 0.4705; 0.6106 0.9678 0.4407; 0.1107 0.7560 0.4244; 0.4969 0.2596 0.3955; 0.6065 0.6387 0.3921; 0.9985 0.2465 0.3917; 0.4912 0.9557 0.3402; 0.0980 0.5560 0.3400; 0.9946 0.9488 0.3365; 0.5995 0.4506 0.3078; 0.0753 0.2370 0.2778; 0.4910 0.7370 0.2649; 0.5620 0.1245 0.2598; 0.0106 0.7234 0.2589", "Zr": "0.7453 0.7438 0.7256; 0.2409 0.0518 0.6762; 0.7424 0.2349 0.5968; 0.2468 0.5283 0.5370; 0.7468 0.7175 0.4629; 0.2423 0.0108 0.4032; 0.7409 0.1941 0.3237; 0.2452 0.5019 0.2744", "Hf": "0.7600 0.2827 0.7229; 0.2479 0.5287 0.6771; 0.7512 0.7595 0.5914; 0.2484 0.0109 0.5418; 0.7483 0.2350 0.4581; 0.2513 0.4864 0.4085; 0.7477 0.7172 0.3228; 0.2599 0.9633 0.2771"}}, "run_times": ["a search of the faces with the learned potential PET-MAD, 2 runs (48 atoms): 135 to 200 s each on 16 vCPUs (AMD EPYC, Intel Xeon).", "relaxations with the learned potential PET-MAD, 3 runs (48 atoms): 49 to 72 s each on 8 vCPUs (Intel Xeon).", "a film's PBEsol single point in Quantum ESPRESSO (48 atoms): 394 s on 16 vCPUs (AMD EPYC).", "a crystal's PBEsol single point in Quantum ESPRESSO (12 atoms): 51 s on 8 vCPUs (AMD EPYC)."]}